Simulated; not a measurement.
{"material": "monolayer phosphorene on Fe(100)", "family": "contacts to monolayer semiconductors", "design": {"channel": "phosphorene", "contact": "Fe", "face": "(100)"}, "method": "r²SCAN+rVV10 with PAW at 420 eV and 0.1 eV of Gaussian smearing relaxes one sheet on a slab at least 6.5 Å thick, from a structure that the learned potential PET-MAD has chosen and relaxed. A metal's values are the mean of two thicknesses. The free sheet's band edges are HSE06's, with spin–orbit shifts from r²SCAN in VASP.", "check_against_measurements": {"summary": "Against published spectra of 18 monolayers on clean conductors (such as those of Bruix et al.), hole barriers were 0.20 eV off (root mean square, and 0.64 at worst), and the change from one channel to another 0.13 eV off, while three monolayer transistors' electron barriers (Xing et al. and Liu et al.) were 0.16 to 0.63 eV under the calculated ones. The change from one contact to another is much less sure: in those spectra it was 0.23 eV off, no better than predicting no change (0.20), and in devices, mostly of thicker flakes that were calculated as one sheet, it was 0.34 eV off against 0.42, a gain that rests on one laboratory's series, with only 5 of 14 large calculated changes measured at half their size or more. One more measured contact gave no result, as its relaxation didn't settle. A later comparison, with one spectrum each of MoSSe, WSSe, PtTe₂, phosphorene, arsenene and PbI₂ (such as that of Sakano et al.), was worse: their hole barriers were 0.38 eV off (0.73 for phosphorene), and a change of channel 0.41 eV, against 0.73 for predicting none. Beyond those, only the dichalcogenides of Mo and W, PtSe₂, InSe and GaSe were compared. The other properties, the metallic compounds and most of the other contacts weren't.", "properties": {"electron barrier": {"bar": "missed, with an error of 0.23 eV in a change of contact in spectra, against 0.20 for predicting no change, though it met the bar in devices and, over all the spectra, for a change of channel", "least_change_taken_as_resolved": "0.45 eV"}, "hole barrier": {"bar": "missed, with an error of 0.23 eV in a change of contact in spectra, against 0.20 for predicting no change, though it met the bar in devices and, over all the spectra, for a change of channel", "least_change_taken_as_resolved": "0.45 eV"}}, "failed": {"a barrier's change between two contacts, against spectra": "an error in a change of 0.23 eV, against a bar of 0.40 and 0.20 for predicting no change, though it beat that against devices"}}, "no_result": "The atoms were still rearranging after 33 steps of relaxation.", "run_times": ["starting structure from the learned potential PET-MAD, 2 runs (90 to 101 atoms): 130 to 164 s each on 16 vCPUs (AMD EPYC).", "r²SCAN+rVV10 relaxation in our DFT code, 4 runs (90 to 101 atoms): 3,955 to 5,700 s each on 60 vCPUs (AMD EPYC, Intel Xeon).", "r²SCAN+rVV10 single point in our DFT code (90 atoms): 1,281 s on 60 vCPUs (Intel Xeon).", "r²SCAN+rVV10 single points on the whole and its two parts in our DFT code (90 atoms): 553 s on 60 vCPUs (AMD EPYC)."]}